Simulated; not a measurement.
{"formula": "Ba2Ni2Ge", "space_group": "R-3m", "property": "electric field gradients and quadrupole couplings", "method": {"name": "r²SCAN+rVV10", "program": "our DFT code", "known_error": "These runs use our DFT code's usual PAW data, as the ground state did."}, "notes": ["The gradients are for atoms at rest. Vzz is the tensor's principal value of largest size. A coupling is the size of eQVzz/h, for the isotope's tabulated quadrupole moment Q (Stone, IAEA, INDC(NDS)-0833, 2021).", "The gradients are those of the magnetic state, whose order, uneven filling of the orbitals or slight distortion can give a site a gradient or an asymmetry that the structure's symmetry forbids. Where it makes a site's atoms differ, the largest is given. An NQR line leaves out the hyperfine field of that order, which would split it.", "The remaining notes are on the crystal's structure and ground state.", "r²SCAN+rVV10 can give a metal moments that are too large, or that the real one lacks, and can choose the wrong order."], "caution": "Some of these results are doubtful; see the notes after them.", "structure": {"cell": {"a": 4.138, "c": 27.609}, "sites": [["Ba", "6c", 0, 0, 0.4277], ["Ni", "6c", 0, 0, 0.3185], ["Ge", "3a", 0, 0, 0]], "relaxed_in": "r²SCAN+rVV10", "starting_structure": "a calculated one from the Alexandria database"}, "values": {"sites": {"Ba": {"Vzz_1e21_V_per_m2": -6.72, "asymmetry": 0.0, "Vzz_axis": "along c (towards a neighbouring Ni)", "isotope": "137Ba", "quadrupole_coupling_size_MHz": 38.3, "highest_NQR_line_MHz": 19.2}, "Ni": {"Vzz_1e21_V_per_m2": 3.72, "asymmetry": 0.0, "isotope": "61Ni", "quadrupole_coupling_size_MHz": 14.6, "highest_NQR_line_MHz": 7.29}, "Ge": {"Vzz_1e21_V_per_m2": 10.2, "asymmetry": 0.0, "isotope": "73Ge", "quadrupole_coupling_size_MHz": 48.4, "highest_NQR_line_MHz": 8.07}}}, "ground_state": {"method": "r²SCAN+rVV10", "program": "our DFT code", "energy_above_hull_meV_per_atom": 95, "magnetic_order": "ferromagnetic", "kind_of_order_is_decided_in_this_method": false}, "notes_on_the_results": {"notes": ["The gradient at Ni is less sure than the known error says. In our repeats of gradients over 0.3 × 10²¹ V/m² that passed our other checks, our DFT code's and VASP's sizes differed by over a quarter at 17 of 48 sites of Ni, against 4% of the sites of most other elements.", "At Ni and Ge, a coarser mesh of k-points may change the gradient by up to a quarter, or by 0.04 × 10²¹ V/m² where it is small.", "The remaining notes are on the crystal's structure and ground state.", "The magnetic order is undecided, since a rougher run with opposed spins, which are slight within the atomic spheres, ended near or below parallel spins and wasn't followed up."]}, "run_times": {"this_property": ["Our DFT code, r²SCAN+rVV10 single point with electric field gradients (5 atoms, 3,267 k-points, spin-polarised): 82 s on 16 vCPUs (Intel Xeon).", "Our DFT code, r²SCAN+rVV10 single point with electric field gradients on a coarser k-mesh as a check (5 atoms, 1,350 k-points, spin-polarised): 58 s on 4 vCPUs (Intel Xeon).", "Together these used 26 vCPU-minutes."]}}